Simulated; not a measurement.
{"formula": "AgSnO(AsO4)", "space_group": "C2/c", "property": "point defect", "of": {"defect": "Si on As's site"}, "method": {"name": "HSE06 supercell at one k-point, with the atoms held where r²SCAN left them after a search in PBEsol, and corrected for its size", "program": "VASP 6.6.1, with our DFT code for the band gap and the permittivities, and pydefect 0.10.1 for the correction", "known_error": "Only two deep acceptors' levels were checked, which were 0.06 and 0.13 eV deeper than measured; it binds localised holes less deeply than our study in r²SCAN, by up to 2 eV in the widest gaps."}, "notes": ["Charges from +1 to −1 were calculated, in a supercell of 80 atoms whose images lie 10.4 Å apart. There, at one mean-value k-point, away from Γ, VASP relaxed eight defect structures with PBEsol, and then, with r²SCAN, the best at each charge that the defect held. A relaxation stops, often at its first step in the second functional, once it is predicted to gain under 4 meV more in the first or 8 meV in the second, and that gain is counted. One that runs out of steps may have up to 50 meV left. The size correction (after Kumagai and Oba) uses a static permittivity of 9.2 to 11.6 by axis.", "Only the nearest neighbours are listed, so longer bonds may be left out.", "The remaining notes are on the crystal's structure and ground state.", "r²SCAN puts Cu's and Ag's filled d levels too high, so such a compound's gap is typically 0.8 to 1.5 eV too narrow, and can close."], "caution": "Some of these results are doubtful; see the notes after them.", "structure": {"cell": {"a": 6.998, "b": 9.05, "c": 7.32, "beta": 114.95}, "sites": [["Ag", "4e", 0, 0.3321, 0.25], ["Sn", "4a", 0, 0, 0], ["As", "4e", 0, 0.6819, 0.25], ["O", "4e", 0, 0.0788, 0.25], ["O", "8f", 0.1032, 0.2114, 0.6235], ["O", "8f", 0.1838, 0.4315, 0.9159]], "relaxed_in": "r²SCAN", "starting_structure": "a calculated one from the Alexandria database"}, "values": {"host_band_gap_eV": 2.3, "stable_charges": [0, -1], "further_charges_may_be_stable": true, "transition_levels": [{"charges": "0/-1", "above_valence_band_eV": null, "below_conduction_band_eV": null}]}, "ground_state": {"method": "r²SCAN", "program": "our DFT code", "energy_above_hull_meV_per_atom": 2, "magnetic_order": "none"}, "notes_on_the_results": {"notes": ["VASP then ran HSE06 on two of the defect's structures and on the perfect cell, with the atoms held. Those are the states that were stable in r²SCAN or might become so, and the hybrid hasn't tested any other charge. The valence-band top is the perfect cell's highest level, moved by r²SCAN's step from its k-point to the true top, and the gap of 2.3 eV is HSE06's by our DFT code. These values leave out spin–orbit coupling, which narrows the ground state's gap by 0.05 eV.", "As the Fermi level rises through the gap, the defect's charge goes from 0 to −1. (0/−1) isn't settled: at a charge of 0, the study in r²SCAN, with self-interaction taken out, traps its hole, and the hybrid binds it less than that study does, and by under 0.6 eV if at all, on a structure from that study. It isn't known whether the defect can turn positive.", "Counting from the valence-band top, the study from r²SCAN's energies, in the same gap, has (0/−1) at 1.13 eV. That study's energy at a charge of 0 isn't plain r²SCAN's, whose self-interaction tends to spread a carrier. The trapped hole's energy is taken from its orbital, as calculated in the same structure without that carrier.", "At a charge of −1, it has 4 O at 1.63 Å, where As had 4 O at 1.69 Å.", "With self-interaction taken out, the study in r²SCAN traps a hole 1.13 eV from the valence-band top, at a charge of 0. Methods can differ by half an eV or more on such a carrier, even on one structure.", "These further numbers aren't settled. A state at a charge of 0 isn't counted, since a carrier is bound less than in r²SCAN with its self-interaction taken out. If it is counted, then by HSE06's own states, at 0 and −1, (0/−1) lies 0.50 eV above the valence-band top.", "No starting structure put a second hole into the first one's distortion, so a state with two may lie lower than any here, which would deepen its level or add one."]}, "run_times": {"this_property": ["Our DFT code, r²SCAN single point (16 atoms, 45 k-points): 6 s on 4 vCPUs (AMD EPYC).", "Our DFT code, HSE06 single point with band energies (16 atoms, 84 k-points, bands at 2 k-points): 1.9 min on 16 vCPUs (AMD EPYC).", "Our DFT code, r²SCAN single point with band energies (16 atoms, 100 k-points, bands at 4 k-points): 13 s on 4 vCPUs (AMD EPYC).", "Our DFT code, r²SCAN DFPT Γ-point phonons, permittivity and Born charges with their ground state (16 atoms, 120 k-points, further k-points of its own for the field's response): 1.8 min on 16 vCPUs (AMD EPYC).", "pydefect, finite-size charge corrections, 12 runs: 1 to 3 s each on 4 vCPUs (AMD EPYC), summing to 28 s.", "Its runs, timed or not, include those on the perfect crystal, and the semilocal search for the defect's structures."]}}